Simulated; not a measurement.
{"formula": "Ba2Sb", "space_group": "I4/mmm", "property": "phonon spectrum", "method": {"name": "harmonic phonons by finite displacements in r²SCAN+rVV10", "program": "The DFT code for the forces and phonopy 4.13 for the interpolation, with our own scripts for the force constants and sums", "known_error": "In our tests on crystals that r²SCAN makes metals without moments, the entropy at 298 K was typically 2% from the measured one and at worst 13% too low (13 crystals), the highest optical frequency at Γ, without any longitudinal shift, typically 4% and at worst 14% (14), and the zone's boundary wasn't tested."}, "notes": ["The force constants are from frozen waves at 10 distinct wavevectors, on a superlattice that is at least 14 Å across.", "The electrons are smeared by 0.15 eV, which weakens any anomaly that comes from the Fermi surface.", "The sums over the modes are given whether or not the crystal survives to each temperature, and leave out anharmonicity, thermal expansion and the electrons' part.", "The k-points can move a metal's low modes far: in our tests a denser mesh raised one by half in one metal, and made a large imaginary one real in another.", "An instability that the Fermi surface causes between the calculated wavevectors could be missed, as could a weak one to a uniform strain.", "The Debye temperature is that of a Debye spectrum with the same mean frequency, and can lie far from the usual one, which rests on the sound waves.", "The dispersion's lines are in the reciprocal axes of the conventional cell, and run from Γ up to the wave that doubles the primitive cell. A point with * is interpolated, which is least sure for the lowest branches, and can make a real mode imaginary.", "Wavevectors q are in the reciprocal axes of the conventional cell.", "The values leave out spin–orbit coupling."], "caution": "The crystal's structure or ground state is in some doubt; see the notes after the results.", "structure": {"cell": {"a": 5.195, "c": 18.937}, "sites": [["Ba", "4c", 0, 0.5, 0], ["Ba", "4e", 0, 0, 0.1803], ["Sb", "4e", 0, 0, 0.3661]], "relaxed_in": "r²SCAN+rVV10", "starting_structure": "a calculated one from the Materials Project"}, "values": {"has_imaginary_modes": false, "highest_frequency_cm-1": 115, "optical_frequencies_at_gamma_cm-1": [27, 50, 50, 52, 52, 72, 72, 79, 79, 82, 88, 88, 99, 101, 109], "frequencies_at_zone_boundary_cm-1": {"q = (0, 0, 1)": [23, 23, 30, 35, 35, 56, 63, 63, 64, 70, 70, 74, 74, 84, 89, 89, 112, 115], "q = (1/2, 1/2, 0)": [27, 38, 46, 48, 50, 59, 61, 70, 72, 72, 82, 84, 84, 85, 87, 100, 102, 114], "q = (1/2, 0, 1/2)": [35, 44, 45, 50, 50, 52, 56, 65, 67, 74, 76, 81, 83, 85, 95, 96, 102, 106]}, "dispersion_cm-1": {"(ζ, 0, 0)": {"ζ = 0": [0, 0, 0, 27, 50, 50, 52, 52, 72, 72, 79, 79, 82, 88, 88, 99, 101, 109], "ζ = 1/4*": [25, 29, 41, 41, 52, 53, 54, 58, 65, 75, 76, 79, 82, 86, 94, 97, 102, 107], "ζ = 1/2": [36, 43, 44, 50, 50, 52, 56, 64, 67, 74, 76, 82, 83, 84, 93, 98, 102, 106], "ζ = 3/4*": [33, 35, 37, 42, 44, 60, 61, 68, 70, 73, 73, 74, 74, 87, 89, 90, 110, 110], "ζ = 1": [23, 23, 30, 35, 35, 56, 63, 63, 64, 70, 70, 74, 74, 84, 89, 89, 112, 115]}, "(ζ, ζ, 0)": {"ζ = 0": [0, 0, 0, 27, 50, 50, 52, 52, 72, 72, 79, 79, 82, 88, 88, 99, 101, 109], "ζ = 1/8*": [20, 20, 32, 36, 52, 53, 54, 56, 69, 73, 79, 79, 81, 85, 94, 97, 102, 108], "ζ = 1/4": [33, 37, 46, 50, 53, 58, 58, 63, 64, 72, 79, 82, 82, 83, 92, 101, 102, 107], "ζ = 3/8*": [34, 40, 47, 49, 50, 57, 62, 70, 70, 74, 80, 82, 84, 85, 88, 101, 102, 110], "ζ = 1/2": [27, 38, 46, 48, 50, 59, 61, 70, 72, 72, 82, 84, 84, 85, 87, 100, 102, 114]}, "(0, 0, ζ)": {"ζ = 0": [0, 0, 0, 27, 50, 50, 52, 52, 72, 72, 79, 79, 82, 88, 88, 99, 101, 109], "ζ = 1/4*": [7, 7, 16, 27, 47, 47, 55, 55, 72, 72, 78, 78, 82, 88, 88, 96, 102, 112], "ζ = 1/2": [14, 14, 28, 31, 42, 42, 59, 59, 71, 71, 77, 77, 80, 88, 88, 88, 105, 114], "ζ = 3/4*": [20, 20, 29, 38, 38, 46, 62, 62, 71, 71, 73, 75, 75, 85, 89, 89, 110, 115], "ζ = 1": [23, 23, 30, 35, 35, 56, 63, 63, 64, 70, 70, 74, 74, 84, 89, 89, 112, 115]}}, "density_of_states": {"bin_width_cm-1": 10, "percent_of_modes": [0, 1, 2, 8, 14, 12, 13, 15, 17, 8, 10, 1]}, "mean_frequency_cm-1": 70, "mean_frequency_by_element_cm-1": {"Ba": 64, "Sb": 80}, "debye_temperature_of_the_mean_frequency_K": 133, "widest_gap_cm-1": 0, "zero_point_energy_meV_per_atom": 12.9, "vibrational_free_energy_meV_per_atom": {"50 K": 10, "100 K": 0, "200 K": -38, "298 K": -88, "600 K": -287, "1000 K": -611}, "vibrational_entropy_J_per_K_mol_atoms": {"50 K": 13.2, "100 K": 27.6, "200 K": 44.0, "298 K": 53.8, "600 K": 71.2, "1000 K": 83.9}, "isochoric_heat_capacity_J_per_K_mol_atoms": {"50 K": 17.9, "100 K": 22.8, "200 K": 24.4, "298 K": 24.7, "600 K": 24.9, "1000 K": 24.9}, "isochoric_specific_heat_at_298_K_J_per_g_K": 0.187, "mean_on_site_force_constant_N_per_m": {"Ba": 37, "Sb": 49}, "rms_displacement_along_one_axis_at_298_K_Å": {"Ba": 0.14, "Sb": 0.117}, "rms_displacement_along_one_axis_at_0_K_Å": {"Ba": 0.047, "Sb": 0.044}, "rms_displacement_by_axis_at_298_K_Å": {"Ba": {"c": 0.134, "perpendicular to c": 0.144}, "Sb": {"c": 0.105, "perpendicular to c": 0.123}}}, "ground_state": {"method": "r²SCAN+rVV10", "program": "dft", "energy_above_hull_meV_per_atom": 22, "magnetic_order": "none", "kind_of_order_is_decided_in_this_method": false}, "notes_on_the_results": {"notes": ["The zone's boundary is listed only where a wave doubles the cell. The softest mode there has 61% of its kinetic energy on Ba and 39% on Sb, and moves the atoms mostly perpendicular to c.", "The spectrum has no gap wider than 6 cm⁻¹.", "The remaining notes are on the crystal's structure and ground state.", "The magnetic order is undecided, since the lowest states are too close to rank with confidence."]}, "run_times": {"this_property": ["r²SCAN+rVV10 single point (6 atoms, 512 k-points): 16 s on 4 vCPUs (AMD EPYC).", "r²SCAN+rVV10 single point, 39 runs: from 19 s (6 atoms, 512 k-points) to 2.9 min (24 atoms, 128 k-points) on 16 vCPUs, summing to 52 min.", "phonopy, phonon spectrum and thermal properties from given force constants (6 atoms): 2 s on 4 vCPUs (AMD EPYC).", "phonopy, phonon density of states from given force constants (6 atoms): 2 s on 4 vCPUs (AMD EPYC).", "phonopy, phonon dispersion from given force constants (6 atoms): 2 s on 4 vCPUs (AMD EPYC).", "Together these used 14 vCPU-hours."]}}